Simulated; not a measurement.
{"formula": "Ta", "space_group": "P4_2/mnm", "property": "lattice thermal conductivity", "of": {"temperature_K": 600}, "method": {"name": "the phonons' Boltzmann equation with three-phonon, four-phonon and isotope scattering but none by electrons, and wave-like tunnelling between branches, on forces from r²SCAN", "program": "The DFT code, phono3py 4.13 and FourPhonon 1.3, with our own scripts for the force constants", "known_error": "In our test on six metals, against the lattice's part in published calculations that have the electrons' scattering, three came within 15% and three were about 2 to 4 times too high, and four carbides and nitrides that we checked for their high values were 4 to 9 times too high."}, "notes": ["The conductivity is a mean over directions, for the perfect lattice as it is at 0 K, whether or not that survives to this temperature.", "The force constants were fitted to the forces in 48 randomly displaced supercells.", "In r²SCAN the crystal has no gap, or one of under 0.1 eV. Heat that electrons carry, which is most of a good metal's, is left out, and so is their scattering of phonons. In our test, InAs, InSb and black phosphorus, whose calculated gaps are under 0.1 eV, came within 13% of their measured conductivities. Cu, TiC and θ-TaN came within 15% of the lattice's part in published calculations that have that scattering, but W was 4 times as high. Al was about 2 to 3.5 times as high as published even without it.", "The strongest bonds set the cubic forces' share, which says little of a loosely held atom.", "The carriers' medians are weighted by the heat that each mode carries, and that of the free path needn't be the product of the other two. These medians follow whichever modes still carry the heat, so more scattering can raise them.", "Branches are counted from the lowest at each wavevector.", "The phonons' mesh has 175 wavevectors, and a listed mode's share of the heat is that of all its equivalent wavevectors together. The modes nearest Γ also stand for the longer waves that the mesh misses, so their shares, and those of the lowest frequencies, depend on the mesh.", "Tunnelling between branches is in the conductivity, and is left out of the shares of the heat and of the medians. Tunnelling isn't calculated again for any figure in grains, with one isotope or without four-phonon scattering.", "The grains' walls are taken to scatter every phonon.", "The heat capacity and the diffusivity too are the vibrations' alone.", "The supercells' electrons are smeared by 0.2 eV, which weakens any anomaly that comes from the Fermi surface.", "Wavevectors q are in the reciprocal axes of the conventional cell.", "The values leave out spin–orbit coupling."], "caution": "Some of these results are doubtful; see the notes after them.", "values": {"conductivity_W_per_m_K": 4.2, "conductivity_by_axis_W_per_m_K": {"a": 3.4, "b": 3.4, "c": 6.0}, "isotopically_pure_conductivity_W_per_m_K": 4.2, "conductivity_in_100_nm_grains_W_per_m_K": 3.2, "lattice_thermal_diffusivity_mm2_per_s": 1.9, "isochoric_heat_capacity_MJ_per_m3_K": 2.23, "heat_carriers": {"median_free_path_nm": 19, "median_speed_km_per_s": 2.0, "median_lifetime_ps": 9.2, "percent_of_heat_capacity_that_carries_half_the_heat": 1.9}, "frequency_below_which_heat_is_carried_cm-1": {"50%": 55, "90%": 130}, "percent_of_heat_by_frequency_cm-1": {"0 to 20": 5, "20 to 40": 26, "40 to 60": 22, "60 to 80": 15, "80 to 100": 14, "100 to 120": 5, "120 to 140": 5, "140 to 160": 3, "160 to 180": 1, "over 180": 4}, "percent_of_heat_by_branch": {"1": 11, "2": 14, "3": 17, "4": 10, "5": 2, "6": 2, "7 to 90": 45}, "modes_that_carry_the_most_heat": [{"branch": 3, "at": "q = (1/5, 0, 0)", "equivalent_wavevectors": 4, "frequency_cm-1": 28, "speed_km_per_s": 4.3, "lifetime_ps": 47, "percent_of_heat": 5.9}, {"branch": 3, "at": "q = (1/5, 0, 1/7)", "equivalent_wavevectors": 8, "frequency_cm-1": 46, "speed_km_per_s": 4.0, "lifetime_ps": 20, "percent_of_heat": 4.7}, {"branch": 4, "at": "q = (1/5, 1/5, 1/7)", "equivalent_wavevectors": 8, "frequency_cm-1": 52, "speed_km_per_s": 3.7, "lifetime_ps": 19, "percent_of_heat": 3.4}, {"branch": 4, "at": "q = (1/5, 1/5, 0)", "equivalent_wavevectors": 4, "frequency_cm-1": 40, "speed_km_per_s": 4.2, "lifetime_ps": 26, "percent_of_heat": 2.8}, {"branch": 3, "at": "q = (0, 0, 1/7)", "equivalent_wavevectors": 2, "frequency_cm-1": 39, "speed_km_per_s": 4.3, "lifetime_ps": 30, "percent_of_heat": 2.8}, {"branch": 2, "at": "q = (1/5, 0, 1/7)", "equivalent_wavevectors": 8, "frequency_cm-1": 24, "speed_km_per_s": 2.3, "lifetime_ps": 29, "percent_of_heat": 2.4}, {"branch": 2, "at": "q = (1/5, 0, 0)", "equivalent_wavevectors": 4, "frequency_cm-1": 14, "speed_km_per_s": 2.1, "lifetime_ps": 64, "percent_of_heat": 1.9}, {"branch": 2, "at": "q = (2/5, 1/5, 1/7)", "equivalent_wavevectors": 16, "frequency_cm-1": 37, "speed_km_per_s": 2.3, "lifetime_ps": 14, "percent_of_heat": 1.6}], "heat_capacity_weighted_anharmonic_linewidth_percent_of_frequency": 0.82, "cubic_forces_at_classical_thermal_displacements_percent_of_harmonic": 13, "four_phonon_percent_of_heat_carrying_phonons_scattering": 6, "tunnelling_percent_of_conductivity": 7}, "structure": {"cell": {"a": 10.214, "c": 5.301}, "sites": [["Ta", "2a", 0, 0, 0], ["Ta", "4f", 0.3949, 0.3949, 0], ["Ta", "8i", 0.0675, 0.7392, 0], ["Ta", "8i", 0.1282, 0.4654, 0], ["Ta", "8j", 0.181, 0.181, 0.2508]], "relaxed_in": "r²SCAN", "starting_structure": "a calculated one from the Materials Project"}, "ground_state": {"method": "r²SCAN", "program": "dft", "energy_above_hull_meV_per_atom": 0, "magnetic_order": "none"}, "notes_on_the_results": {"notes": ["Its phonons live so long that scattering by electrons, which is left out, may well dominate. So the conductivity may be several times too high, and fall too fast with temperature.", "The conductivity would be 7% higher without four-phonon scattering, and 1% lower in the relaxation-time approximation.", "Our own correction for the longest sound waves, which phono3py's mesh samples poorly, gives 11% of the conductivity.", "In its harmonic spectrum, by frozen waves, a mode at Γ or on the zone's boundary is too soft, beside the calculation's noise, to be sure of its frequency or that it's real."]}, "run_times": {"this_property": ["Drawing of randomly displaced supercells: 2 s on 4 vCPUs (Intel Xeon).", "r²SCAN single point, 50 runs: from 1.7 min (90 atoms, 18 k-points) to 78 min (150 atoms, 18 k-points) on 16 vCPUs, summing to 25 h.", "r²SCAN single point, 2 runs (150 atoms, 32 k-points): 14 to 27 min each on 32 vCPUs (AMD EPYC).", "phono3py and FourPhonon, phonon Boltzmann transport with three-phonon scattering and randomly sampled four-phonon processes, after a fit of force constants to given forces (30 atoms, 175 three-phonon q-points): 3.0 min on 16 vCPUs (AMD EPYC).", "Together these used 416 vCPU-hours."]}}